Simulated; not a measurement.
{"formula": "C12H8CdCl2N2", "space_group": "C2/c", "property": "refractive index and optical absorption", "method": {"name": "r²SCAN+rVV10 by independent particles, moved to HSE06's gap, without excitons, local fields, phonons or spin–orbit coupling", "program": "dft", "known_error": "In our tests on 54 crystals with direct gaps over 1.2 eV, it missed the refractive index measured below the gap by 3% on average, while Abbe numbers were about a quarter too high, and absorption near the edge was often only half the measured."}, "notes": ["Local fields would lower the index and the absorption most for light polarised perpendicular to its chains.", "The onsets share the error of HSE06's gap. In our tests on 150 semiconductors to which it gave 1 to 4 eV, HSE06 missed the measured gap by 0.3 eV on average, and was up to about 1 eV too narrow in ionic ones.", "Coordinates of k are in the reciprocal axes of the conventional cell.", "The remaining notes are on the crystal's structure and ground state.", "The gap in r²SCAN+rVV10 is typically 20 to 30% too narrow, by our tests."], "values": {"refractive_index_at_long_wavelengths": 1.91, "electronic_permittivity": 3.64, "refractive_index_at_589_nm": 2.0, "refractive_index_at_589_nm_by_polarisation": {"at 28° from c": 1.63, "along b": 2.03, "at 45° from a": 2.27}, "birefringence_at_long_wavelengths": 0.526, "birefringence_at_589_nm": 0.64, "abbe_number": 13, "onset_of_direct_absorption_at_1_per_μm_eV": 3.62, "onset_above_band_gap_eV": 0.09, "onset_of_direct_absorption_at_10_per_μm_eV": 3.82, "direct_absorption_at_589_nm_per_μm": 0, "efficiency_of_an_ideal_solar_cell_0.5_μm_thick_by_direct_absorption_percent": 0.9}, "structure": {"cell": {"a": 16.267, "b": 10.485, "c": 7.168, "beta": 107.71}, "sites": [["N", "8f", 0.0763, 0.2447, 0.3992], ["H", "8f", 0.0705, 0.1919, 0.8765], ["H", "8f", 0.1746, 0.339, 0.5973], ["H", "8f", 0.1955, 0.0701, 0.0929], ["H", "8f", 0.2581, 0.1393, 0.7282], ["Cd", "4e", 0, 0.4276, 0.25], ["C", "8f", 0.0391, 0.1025, 0.8197], ["C", "8f", 0.0409, 0.132, 0.326], ["C", "8f", 0.081, 0.0142, 0.3953], ["C", "8f", 0.1507, 0.2456, 0.541], ["C", "8f", 0.1619, 0.0184, 0.5399], ["C", "8f", 0.1966, 0.1341, 0.6142], ["Cl", "8f", 0.1002, 0.4242, 0.0046]], "relaxed_in": "r²SCAN+rVV10", "starting_structure": "a measured one from the Crystallography Open Database"}, "ground_state": {"method": "r²SCAN+rVV10", "program": "dft", "energy_above_hull_meV_per_atom": 185, "magnetic_order": "none"}, "notes_on_the_results": {"notes": ["Every transition is moved up by 0.65 eV, which makes the least direct gap 3.55 eV, as in HSE06. The band gap in HSE06 is 3.53 eV, and without phonons nothing is absorbed between the two.", "The transition across r²SCAN+rVV10's least direct gap, at the zone-boundary point k = (1, 0, 0), is weak: its Kane energy 2|p|²/m is 0.03 eV, as a mean over polarisations. The first transition at that point whose mean Kane energy is 1 eV or more lies 0.51 eV higher.", "Some polarisation reaches 1 per μm at 3.59 eV, and at 3.74 eV all of them do, a spread of 0.16 eV. The first polarisation lies along b and the last at 33° from c, 90° apart.", "Up to 11 eV, the mean ε₂, smoothed, has peaks of 5.8 at 4.3 eV, 2.2 at 6.8 eV, 2.4 at 7.7 eV and 2.0 at 8.4 eV."]}, "run_times": {"this_property": ["HSE06 single point with band energies (50 atoms, 30 k-points, bands at 5 k-points): 42 s on 32 vCPUs (AMD EPYC).", "r²SCAN+rVV10 single point with independent-particle optics, 2 runs (50 atoms, 32 k-points): 25 s (1 k-point for the optics, 74 empty bands) and 7.1 min (133 empty bands) on 16 vCPUs (AMD EPYC).", "Together these used 2.4 vCPU-hours."]}}